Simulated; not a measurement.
{"formula": "RbNpVBr6", "space_group": "P-31c", "property": "magnetic ordering temperature, exchange couplings and magnons", "method": {"name": "r²SCAN+U (U = 1 eV on Np and 1 eV on V) fit to collinear orders' energies, with a classical Monte Carlo", "program": "The DFT code and UppASD 6.0.2", "known_error": "On oxides and fluorides with a U it was mostly too low, and came within a quarter of the measured ordering temperature for 7 of 9 in our first test but only 1 of 11 in a second, where it gave 0.1 to 2 times the measured one, and it was far too high for a ferromagnetic iodide."}, "notes": ["These values belong to the calculated collinear order, which may well not be the real one, and another order would have others.", "The couplings are from the energies of collinear orders, with the relaxed crystal held. 10 runs were made, in cells of up to 36 atoms. The k-meshes have 8 to 32 points.", "The Curie–Weiss temperature is much rougher than an ordering temperature, and can have the wrong sign where couplings compete.", "With a U the couplings and magnons may still be too strong. Classical spins order too low, which can hide that in the temperature.", "The remaining notes are on the crystal's structure and ground state.", "The ground state's moments on neptunium are the spins alone, without the orbital moments that spin–orbit coupling brings. The real moments on neptunium, and their order, may be quite different, or they may vanish.", "In our tests on five chlorides and bromides, the gap in r²SCAN with a U was up to 1.5 eV too narrow.", "r²SCAN+U can choose the wrong magnetic order, or give one to a crystal that really has none."], "caution": "Some of these results are doubtful; see the notes after them.", "structure": {"cell": {"a": 7.161, "c": 15.419}, "sites": [["Rb", "2b", 0, 0, 0], ["Np", "2c", "1/3", "2/3", 0.25], ["V", "2d", "2/3", "1/3", 0.25], ["Br", "12i", 0.0246, 0.3761, 0.6458]], "relaxed_in": "r²SCAN+U (U = 1 eV on Np and 1 eV on V)", "starting_structure": "a calculated one from the Alexandria database"}, "values": {"curie_temperature_K": null}, "ground_state": {"method": "r²SCAN+U", "program": "dft", "energy_above_hull_meV_per_atom": 42, "magnetic_order": "ferromagnetic", "kind_of_order_is_decided_in_this_method": false}, "notes_on_the_results": {"notes": ["Because of the f moments of Np, none of the figures below is given as a value.", "They are fitted to E = −Σ J e·e over pairs of unit vectors, so a positive J favours parallel spins. There are 5 couplings, out to 8.3 Å, which take in those of longer bonds. The fit misses the energies by 0.01 meV per spin, where those energies span 19 meV per spin. The spins are Np 4.0 and V 3.0 μB, by the orders' net moments. Spin–orbit coupling is left out, and the functional describes the f moments of Np badly, so what follows may be far from the truth. One of the orders lies 15 meV per spin below the calculated order.", "The chief couplings in meV, each with the first atom's number of such neighbours: Np–V −3.17 (3 at 4.13 Å), +0.01 (2 at 7.71 Å), +4.33 (3 at 8.27 Å); Np–Np +0.02 (6 at 7.16 Å); V–V −4.39 (6 at 7.16 Å).", "All of one atom's couplings add up to: Np +3.61, V −22.8 meV.", "Cooled in UppASD, the model ends in another collinear order, 15 meV per spin below this order. In that state the Np–V pairs at 4.13 Å that are parallel in this order have a mean cosine of −0.33, and the V–V pairs at 7.16 Å that are parallel in this order have a mean cosine of −0.33.", "In a classical Monte Carlo (UppASD) the cooled state orders at 35 K, against 82 K in mean field. That state isn't the collinear order that was calculated. In one direction its order has next to no stiffness, since its layers or chains are hardly coupled or since couplings cancel, and a lone layer or chain of such spins never quite orders. So the Monte Carlo's figure is only an estimate: the temperature at which the order spreads across the finite sample that was simulated, or across one of its layers. Whether and where the real crystal orders would depend on its anisotropy and on quantum fluctuations, which are left out. The Curie–Weiss temperature is −23 K for these classical spins.", "With the same couplings, quantum spins that all had one S would have mean-field and Curie–Weiss temperatures (S + 1)/S times as large as these classical ones. But the model's moments differ in size, and if the real spins do too, no such factor holds.", "The remaining notes are on the crystal's structure and ground state.", "The magnetic order is undecided, since the lowest states are too close to rank with confidence."]}, "run_times": {"this_property": ["r²SCAN+U single point, 4 runs (18 atoms, 32 k-points, spin-polarised): 1.8 to 2.4 min each on 4 vCPUs (Intel Xeon), summing to 8.1 min.", "r²SCAN+U single point, 6 runs (36 atoms, 8 k-points, spin-polarised): 2.3 to 7.6 min each on 16 vCPUs (Intel Xeon), summing to 33 min.", "UppASD, classical Heisenberg Monte Carlo temperature scan with the model's ground state (4 spins and 28 couplings per cell, supercells of some thousands of spins): 45 s on 16 vCPUs (AMD EPYC).", "Together these used 9.5 vCPU-hours."]}}